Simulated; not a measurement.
{"formula": "LiFeAsO4", "space_group": "Pnma", "property": "altermagnetism and spin splitting", "method": {"name": "r²SCAN+U (U = 2.5 eV on Fe)", "program": "dft", "known_error": "Its classing of a given order agreed with a second analysis for all 137 antiferromagnets in our tests, so it is as sure as the calculated order and structure."}, "notes": ["In the calculated order, spins are opposed in all of the Fe–Fe pairs at 3.94 Å and in none at 4.87 Å. The real crystal's pattern can be another.", "The remaining notes are on the crystal's structure and ground state.", "In our tests on oxides, the gap in r²SCAN with a U missed measured ones by 0.5 eV on average, and was about as often too wide as too narrow.", "r²SCAN+U can choose the wrong magnetic order, or give one to a crystal that really has none."], "values": {"is_altermagnet": false, "largest_spin_moment_within_a_sphere_μB": 3.45, "best_other_order_less_best_altermagnet_meV_per_magnetic_atom": -2.6}, "structure": {"cell": {"a": 10.591, "b": 6.082, "c": 4.872}, "sites": [["Li", "4a", 0, 0, 0], ["Fe", "4c", 0.2223, 0.25, 0.4836], ["As", "4c", 0.4069, 0.25, 0.9327], ["O", "4c", 0.0521, 0.25, 0.7124], ["O", "4c", 0.407, 0.25, 0.2767], ["O", "8d", 0.1692, 0.5335, 0.2823]], "relaxed_in": "r²SCAN+U (U = 2.5 eV on Fe)", "starting_structure": "a calculated one from the Materials Project"}, "ground_state": {"method": "r²SCAN+U", "program": "dft", "energy_above_hull_meV_per_atom": 7, "magnetic_order": "antiferromagnetic"}, "notes_on_the_results": {"notes": ["It isn't an altermagnet, since an inversion takes one spin's atoms to the other's, which makes the two spins' bands the same at every k-point. Of the orders that were searched, the best altermagnet lies 2.6 meV per Fe higher. That compares the best order of each sort on the structure and k-points of the search's rougher runs, and so leaves out what each gains by relaxing."]}}